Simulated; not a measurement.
{"step": "SiHF* → SiF* + H*", "face": "TaSi₂(10-12)", "about": "Part of a network of reactions for the thermal atomic layer deposition of TaSi2 on itself. The slab was cut from the crystal at rev-vdW-DF2's lattice (a = 4.800, c = 6.586 Å), and is 7.6 Å thick, with its lowest 52% of atoms held and Si outermost. In rev-vdW-DF2 it had the lowest surface energy of 24 endings of 6 low-index faces that aren't polar, each in its smallest cell, at chemical potentials midway between those of the film's equilibria with its two neighbouring solids. In rev-vdW-DF2's tests of this slab with Cl, CO and an adatom, a finer k-mesh than the energies' moved an energy of adsorption by up to 0.009 eV (0.6%), a wider cell (where the site was the same) by 0.01 eV (0.7%), and more held layers by 0.06 eV (3.8%), where the percentages are of those energies' mean size.", "method": "Plane-wave PAW DFT in our DFT code. rev-vdW-DF2 made the structures and vibrations, from starts that learned potentials proposed, and r²SCAN+rVV10, optB88-vdW and RPBE are single points on those structures. optB88-vdW is close kin to rev-vdW-DF2, so their agreement shows little, and RPBE has no dispersion, so it binds large fragments too weakly. A star marks what is adsorbed. Each fragment is alone in its cell on a clean face, where a film that grows is crowded and rough. Energies are electronic, with no zero-point energy unless they say so. The slab is Ta27Si60, with its lowest 45 atoms held, in a cell of 1.53 nm² by 22.5 Å, with a dipole correction. Its k-mesh is 2×2 shifted for structures and 3×3 shifted for energies, which are extrapolated from a Gaussian smearing of 0.2 eV. Each energy had a search for lower electronic states. rev-vdW-DF2's also tested for a magnet, and the other methods have spin only where it found one. Wavenumbers are with the slab held still, so by the reduced mass the stretch of a bond to one of its atoms is too low, by up to about half where that atom is much the lighter. Reactants and products are each at their lowest found, and apart, from runs that aren't among those timed here. Atoms count as bonded within 1.22 times the sum of their covalent radii plus 0.1 Å, and hollows of different stacking aren't told apart.", "search": "The learned potential PET-MAD began 18 scans and 40 guesses with the bonds half made, and refined the lowest, which it also tried at 24 other places. Another learned potential climbed from 32 copies of the lowest tops. DFT tried 3 of the lowest paths, and a lower one may exist. Moves between sites and conformers are taken to be faster than the step. One calculator jumped between all these structures, which is the likely cause of any warning on its trajectory's energy.", "known_errors": ["Against 15 barriers of small molecules on Ru, Rh, Ir and NiAl, derived from measurements (three are those of functionals that match molecular beams, one of them RPBE), the mean absolute error was 0.41 eV (46% of the mean size) in rev-vdW-DF2, 0.50 (55%) in r²SCAN+rVV10, 0.35 (39%) in optB88-vdW and 0.16 (18%) in RPBE. On average rev-vdW-DF2 put the 7 from the gas 0.56 eV (77%) too low, the 5 splittings on the surface 0.29 eV (31%) too low and the 3 recombinations 0.28 eV (22%) too high. In rev-vdW-DF2, 29 differences between them of over 0.2 eV (0.87 on average) were 58% off, and 86% had the right sign. So rev-vdW-DF2 missed our pass mark (0.2 eV and 25%, with differences under 50% off and 85% right in sign). RPBE met it. Trends between faces are barely tested. No measured case had a halogen, a precursor or a large ligand, or was on Mo or a silicide.", "A random 162 steps were searched again on PET-MAD alone, about three times as hard and from another seed. In rev-vdW-DF2 its top was over 0.1 eV lower (about 14% of a typical barrier) in 24, and that much higher in 11. Only 10 of the lower ones were converged saddles that lead to the products, and those were at most 0.5 eV lower.", "As a test of the program alone, VASP made r²SCAN+rVV10 single points on the same structures for 1099 steps of smaller fragments without spin. Its barriers differed from our DFT code's by a mean 0.004 eV (0.6% of their mean size), and by at most 0.03."], "outcome": "The top is a saddle that was converged on DFT's forces, with a negative curvature along its mode. DFT relaxations from its two sides gave the structures before and after it. Those could stop at 0.05 eV/Å, so either may be a shelf and no true minimum.", "top_above_the_reactants_eV": {"rev-vdW-DF2": 0.12, "r²SCAN+rVV10": 0.08, "optB88-vdW": 0.22, "RPBE": 0.06, "range": "0.16 eV, 133% of their mean size (0.14 eV without RPBE)"}, "reaction_energy_eV": {"rev-vdW-DF2": -0.17, "r²SCAN+rVV10": -0.26, "optB88-vdW": -0.07, "RPBE": -0.2, "range": "0.19 eV, 109% of their mean size (0.19 eV without RPBE)", "signs": "agree"}, "rates": {"about": "By transition-state theory, at kT/h over the highest in free energy of the top and the two sides, with no tunnelling, diffusion or count of equivalent paths. Where two fragments meet, a constant is per site, and is to be multiplied by both coverages. The adsorbate's atoms vibrate harmonically on a rigid slab, with imaginary modes and those under 50 cm⁻¹ raised to that, which understates the entropy of what is loosely bound.", "°C": [200, 300, 400], "forward": {"rev-vdW-DF2_zero_point_change_to_the_top_eV": -0.06, "rev-vdW-DF2_prefactor_over_the_top_at_300_°C_per_s": "7.7e+12", "log10_rate_constant_per_s": {"rev-vdW-DF2": [12.3, 12.4, 12.5], "r²SCAN+rVV10": [12.6, 12.7, 12.8], "optB88-vdW": [11.2, 11.5, 11.8], "RPBE": [12.8, 12.9, 12.9], "range": [1.6, 1.4, 1.1], "range_without_RPBE": [1.4, 1.2, 1.0]}}, "backward": {"rev-vdW-DF2_zero_point_change_to_the_top_eV": -0.04, "rev-vdW-DF2_prefactor_over_the_top_at_300_°C_per_s": "8.5e+12", "log10_rate_constant_per_s": {"rev-vdW-DF2": [10.3, 10.8, 11.1], "r²SCAN+rVV10": [9.6, 10.2, 10.7], "optB88-vdW": [10.2, 10.7, 11.1], "RPBE": [10.5, 11.0, 11.3], "range": [0.9, 0.8, 0.6], "range_without_RPBE": [0.7, 0.6, 0.4]}}}, "in_rev-vdW-DF2": {"apart": {"SiHF*": "Si to 1 Si and 2 Ta; H to 1 Ta", "SiF*": "Si to 2 Si and 2 Ta", "H*": "H to 1 Si and 1 Ta"}, "along_the_path": {"before": {"eV_against_the_top_on_the_structures_mesh": -0.01, "parting_Si2–H3_Å": 1.8, "bonded": "Si to 2 Si and 2 Ta; H to 1 Ta"}, "top": {"eV_against_the_top_on_the_structures_mesh": 0.0, "parting_Si2–H3_Å": 2.0, "bonded": "Si to 2 Si and 2 Ta; H to 1 Ta"}, "after": {"eV_against_the_top_on_the_structures_mesh": -0.14, "parting_Si2–H3_Å": 2.68, "bonded": "Si to 2 Si and 2 Ta; H to 1 Si and 1 Ta"}}, "at_the_top": {"bonds_to_the_slab_Å": {"Si2–Si(s)": [2.47, 2.52], "Si2–Ta(s)": [2.56, 2.64], "H3–Ta(s)": [1.87]}, "own_bonds_Å": {"F1–Si2": 1.61}, "bader_charge_e": -0.5, "bader_charges_e": {"F1": -0.86, "Si2": 0.77, "H3": -0.41}, "work_function_eV": {"clean": 4.94, "with_it": 5.06}, "d_band_centre_of_the_bonded_atoms_when_clean_eV": 0.59, "largest_move_of_a_slab_atom_Å": 0.13, "wavenumbers_cm-1": "326i 119 137 182 240 296 671 833 1509", "structure_Å": "F1 0.00 0.00 1.99; Si2 0.31 0.02 0.40; H3 0.95 -1.87 0.56; Ta(s) -1.42 -0.38 -1.56; Ta(s) 1.58 -1.55 -1.17; Si(s) -0.55 2.14 -0.63; Si(s) 2.44 0.99 -0.38"}}, "notes_on_the_results": {"doubts": ["SiHF* moves an atom of the slab by 1.16 Å, so it doesn't simply lie on the face as that was cut."]}, "run_times": ["a search for a fragment's poses with the learned potential PET-MAD (90 atoms): 138 s on 16 vCPUs (AMD EPYC).", "a search for a step's saddles with the learned potential PET-MAD (90 atoms): 549 s on 16 vCPUs (AMD EPYC).", "rev-vdW-DF2 search for a saddle and its ends in our DFT code, with the learned potential PET-MAD choosing the steps, 2 runs (90 atoms): 271 to 468 s each on 16 vCPUs (AMD EPYC).", "rev-vdW-DF2 relaxation of a slab in our DFT code (87 atoms): 36 s on 16 vCPUs (AMD EPYC).", "rev-vdW-DF2 single point on a slab in our DFT code, with a search for lower electronic states, 3 runs (87 to 90 atoms): 24 to 279 s each on 16 vCPUs (AMD EPYC).", "r²SCAN+rVV10 single point on a slab in our DFT code, with a search for lower electronic states, 2 runs (87 to 90 atoms): 109 to 164 s each on 16 vCPUs (AMD EPYC).", "optB88-vdW single point on a slab in our DFT code, with a search for lower electronic states, 2 runs (87 to 90 atoms): 45 to 51 s each on 16 vCPUs (AMD EPYC).", "RPBE single point on a slab in our DFT code, with a search for lower electronic states, 2 runs (87 to 90 atoms): 38 to 39 s each on 16 vCPUs (AMD EPYC).", "searches for saddles and their ends with a learned potential, and not DFT (90 atoms): 20 s on one shared H100.", "rev-vdW-DF2 force constants of an adsorbate by finite differences in our DFT code (90 atoms): 264 s on 16 vCPUs (AMD EPYC)."]}